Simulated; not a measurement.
{"formula": "Cu2MnTi3(PO4)6", "space_group": "P1", "property": "electric field gradients and quadrupole couplings", "method": {"name": "r²SCAN+U (U = 3 eV on Cu, 1.7 eV on Mn and 1.4 eV on Ti)", "program": "dft", "known_error": "In our tests on 74 crystals, none a known magnet or with a U, 83 quadrupole couplings lay typically 10% from the measured ones, but small ones can be far off, and in four salts with nearly degenerate d orbitals Fe's Mössbauer splittings were mostly 1.6 to 3 times too large."}, "notes": ["The gradients are for atoms at rest. Vzz is the tensor's principal value of largest size. A coupling is the size of eQVzz/h, for the isotope's tabulated quadrupole moment Q (Stone, IAEA, INDC(NDS)-0833, 2021). A site's number counts its element's sites in the structure's order.", "The gradients are those of the magnetic state, whose order, uneven filling of the orbitals or slight distortion can give a site a gradient or an asymmetry that the structure's symmetry forbids. Where it makes a site's atoms differ, the largest is given. An NQR line leaves out the hyperfine field of that order, which would split it.", "The remaining notes are on the crystal's structure and ground state.", "r²SCAN+U can choose the wrong magnetic order, or give one to a crystal that really has none.", "With a U, an order of the d orbitals can distort a crystal far more than it really does."], "caution": "Some of these results are doubtful; see the notes after them.", "values": {"sites": {"Cu1": {"Vzz_1e21_V_per_m2": 15.4, "asymmetry": 0.62, "Vzz_axis": "towards a neighbouring O", "isotope": "63Cu", "quadrupole_coupling_size_MHz": 81.9, "highest_NQR_line_MHz": 43.4}, "Cu2": {"Vzz_1e21_V_per_m2": 5.45, "asymmetry": 0.89, "Vzz_axis": "at 17° to its shortest bond (to O)", "isotope": "63Cu", "quadrupole_coupling_size_MHz": 29.0, "highest_NQR_line_MHz": 16.3}, "Mn": {"Vzz_1e21_V_per_m2": -7.82, "asymmetry": 0.51, "isotope": "55Mn", "quadrupole_coupling_size_MHz": 62.4, "highest_NQR_line_MHz": 17.9}, "Ti1": {"Vzz_1e21_V_per_m2": 1.69, "asymmetry": 0.21, "isotope": "49Ti", "quadrupole_coupling_size_MHz": 10.1, "highest_NQR_line_MHz": 2.16}, "Ti2": {"Vzz_1e21_V_per_m2": 3.74, "asymmetry": 0.24, "isotope": "49Ti", "quadrupole_coupling_size_MHz": 22.4, "highest_NQR_line_MHz": 4.76}, "Ti3": {"Vzz_1e21_V_per_m2": 2.66, "asymmetry": 0.99, "isotope": "49Ti", "quadrupole_coupling_size_MHz": 15.9, "highest_NQR_line_MHz": 3.05}, "P1": {"Vzz_1e21_V_per_m2": -1.39, "asymmetry": 0.65}, "P2": {"Vzz_1e21_V_per_m2": -1.08, "asymmetry": 0.98}, "P3": {"Vzz_1e21_V_per_m2": -2.77, "asymmetry": 0.13}, "P4": {"Vzz_1e21_V_per_m2": 1.36, "asymmetry": 0.49}, "P5": {"Vzz_1e21_V_per_m2": 1.33, "asymmetry": 0.1}, "P6": {"Vzz_1e21_V_per_m2": -1.88, "asymmetry": 0.98}, "O1": {"Vzz_1e21_V_per_m2": 9.81, "asymmetry": 0.09, "isotope": "17O", "quadrupole_coupling_size_MHz": 6.07, "highest_NQR_line_MHz": 1.82}, "O2": {"Vzz_1e21_V_per_m2": 10.0, "asymmetry": 0.05, "isotope": "17O", "quadrupole_coupling_size_MHz": 6.2, "highest_NQR_line_MHz": 1.86}, "O3": {"Vzz_1e21_V_per_m2": 9.48, "asymmetry": 0.04, "isotope": "17O", "quadrupole_coupling_size_MHz": 5.87, "highest_NQR_line_MHz": 1.76}, "O4": {"Vzz_1e21_V_per_m2": 9.68, "asymmetry": 0.84, "isotope": "17O", "quadrupole_coupling_size_MHz": 5.99, "highest_NQR_line_MHz": 1.63}, "O5": {"Vzz_1e21_V_per_m2": 9.44, "asymmetry": 0.6, "isotope": "17O", "quadrupole_coupling_size_MHz": 5.84, "highest_NQR_line_MHz": 1.65}, "O6": {"Vzz_1e21_V_per_m2": 9.14, "asymmetry": 0.53, "isotope": "17O", "quadrupole_coupling_size_MHz": 5.66, "highest_NQR_line_MHz": 1.62}, "O7": {"Vzz_1e21_V_per_m2": 9.48, "asymmetry": 0.43, "isotope": "17O", "quadrupole_coupling_size_MHz": 5.87, "highest_NQR_line_MHz": 1.7}, "O8": {"Vzz_1e21_V_per_m2": 9.62, "asymmetry": 0.49, "isotope": "17O", "quadrupole_coupling_size_MHz": 5.96, "highest_NQR_line_MHz": 1.71}, "O9": {"Vzz_1e21_V_per_m2": 9.29, "asymmetry": 0.65, "isotope": "17O", "quadrupole_coupling_size_MHz": 5.75, "highest_NQR_line_MHz": 1.61}, "O10": {"Vzz_1e21_V_per_m2": 11.4, "asymmetry": 0.17, "isotope": "17O", "quadrupole_coupling_size_MHz": 7.08, "highest_NQR_line_MHz": 2.11}, "O11": {"Vzz_1e21_V_per_m2": 11.0, "asymmetry": 0.21, "isotope": "17O", "quadrupole_coupling_size_MHz": 6.78, "highest_NQR_line_MHz": 2.02}, "O12": {"Vzz_1e21_V_per_m2": 9.06, "asymmetry": 0.15, "isotope": "17O", "quadrupole_coupling_size_MHz": 5.61, "highest_NQR_line_MHz": 1.67}, "O13": {"Vzz_1e21_V_per_m2": 10.2, "asymmetry": 0.14, "isotope": "17O", "quadrupole_coupling_size_MHz": 6.33, "highest_NQR_line_MHz": 1.89}, "O14": {"Vzz_1e21_V_per_m2": 9.7, "asymmetry": 0.11, "isotope": "17O", "quadrupole_coupling_size_MHz": 6.01, "highest_NQR_line_MHz": 1.8}, "O15": {"Vzz_1e21_V_per_m2": 9.77, "asymmetry": 0.04, "isotope": "17O", "quadrupole_coupling_size_MHz": 6.05, "highest_NQR_line_MHz": 1.81}, "O16": {"Vzz_1e21_V_per_m2": 9.56, "asymmetry": 0.74, "isotope": "17O", "quadrupole_coupling_size_MHz": 5.92, "highest_NQR_line_MHz": 1.64}, "O17": {"Vzz_1e21_V_per_m2": 9.34, "asymmetry": 0.58, "isotope": "17O", "quadrupole_coupling_size_MHz": 5.78, "highest_NQR_line_MHz": 1.64}, "O18": {"Vzz_1e21_V_per_m2": 9.35, "asymmetry": 0.45, "isotope": "17O", "quadrupole_coupling_size_MHz": 5.79, "highest_NQR_line_MHz": 1.67}, "O19": {"Vzz_1e21_V_per_m2": 10.0, "asymmetry": 0.75, "isotope": "17O", "quadrupole_coupling_size_MHz": 6.2, "highest_NQR_line_MHz": 1.71}, "O20": {"Vzz_1e21_V_per_m2": 9.38, "asymmetry": 0.94, "isotope": "17O", "quadrupole_coupling_size_MHz": 5.81, "highest_NQR_line_MHz": 1.55}, "O21": {"Vzz_1e21_V_per_m2": 10.0, "asymmetry": 0.56, "isotope": "17O", "quadrupole_coupling_size_MHz": 6.2, "highest_NQR_line_MHz": 1.76}, "O22": {"Vzz_1e21_V_per_m2": 9.62, "asymmetry": 0.09, "isotope": "17O", "quadrupole_coupling_size_MHz": 5.96, "highest_NQR_line_MHz": 1.78}, "O23": {"Vzz_1e21_V_per_m2": 9.79, "asymmetry": 0.09, "isotope": "17O", "quadrupole_coupling_size_MHz": 6.06, "highest_NQR_line_MHz": 1.82}, "O24": {"Vzz_1e21_V_per_m2": 9.49, "asymmetry": 0.07, "isotope": "17O", "quadrupole_coupling_size_MHz": 5.88, "highest_NQR_line_MHz": 1.76}}}, "structure": {"cell": {"a": 8.343, "b": 8.526, "c": 8.544, "alpha": 60.34, "beta": 89.25, "gamma": 60.84}, "sites": [["Cu", "1a", 0, 0, 0], ["Cu", "1a", 0.4967, 0.9997, 0.4939], ["Mn", "1a", 0.5709, 0.2895, 0.8482], ["Ti", "1a", 0.0722, 0.2848, 0.3533], ["Ti", "1a", 0.4301, 0.7112, 0.1414], ["Ti", "1a", 0.9275, 0.7131, 0.6377], ["P", "1a", 0.2462, 0.2081, 0.7498], ["P", "1a", 0.2481, 0.5053, 0.03], ["P", "1a", 0.2585, 0.7924, 0.455], ["P", "1a", 0.7361, 0.2119, 0.5325], ["P", "1a", 0.7545, 0.4909, 0.9574], ["P", "1a", 0.7627, 0.785, 0.2462], ["O", "1a", 0.0686, 0.6246, 0.8696], ["O", "1a", 0.0701, 0.4315, 0.6882], ["O", "1a", 0.0734, 0.8103, 0.5004], ["O", "1a", 0.2244, 0.0343, 0.9159], ["O", "1a", 0.2368, 0.6842, 0.0442], ["O", "1a", 0.2419, 0.8142, 0.2641], ["O", "1a", 0.2488, 0.3437, 0.2225], ["O", "1a", 0.2517, 0.1773, 0.5861], ["O", "1a", 0.2619, 0.9863, 0.4228], ["O", "1a", 0.4311, 0.3758, 0.9965], ["O", "1a", 0.4323, 0.1821, 0.8075], ["O", "1a", 0.4371, 0.5895, 0.6072], ["O", "1a", 0.5617, 0.4299, 0.3696], ["O", "1a", 0.5721, 0.6134, 0.9996], ["O", "1a", 0.5767, 0.8078, 0.1808], ["O", "1a", 0.7229, 0.0288, 0.5528], ["O", "1a", 0.743, 0.8166, 0.4094], ["O", "1a", 0.7451, 0.6635, 0.7665], ["O", "1a", 0.75, 0.1931, 0.7203], ["O", "1a", 0.769, 0.3111, 0.9448], ["O", "1a", 0.7955, 0.9453, 0.0869], ["O", "1a", 0.9208, 0.1891, 0.4863], ["O", "1a", 0.9306, 0.3799, 0.1165], ["O", "1a", 0.9322, 0.5553, 0.3196]], "relaxed_in": "r²SCAN+U (U = 3 eV on Cu, 1.7 eV on Mn and 1.4 eV on Ti)", "starting_structure": "a calculated one from the Materials Project"}, "ground_state": {"method": "r²SCAN+U", "program": "dft", "energy_above_hull_meV_per_atom": 40, "magnetic_order": "ferrimagnetic", "kind_of_order_is_decided_in_this_method": false}, "notes_on_the_results": {"notes": ["By Löwdin's projections, Cu1's d orbitals hold 9.42 electrons, and dxy + dx²−y² − (dxz + dyz)/2 − dz² is +0.50, with z along the axis of Vzz; Cu2's d orbitals hold 9.67 electrons, and dxy + dx²−y² − (dxz + dyz)/2 − dz² is +0.24, with z along the axis of Vzz. These counts move charge from anions to cations, so they compare only between sites with like neighbours, and to about 0.03 electron. A positive imbalance makes Vzz more positive, but uneven p orbitals, which aren't counted, often outweigh it.", "At Mn, Ti1, Ti2, Ti3, P1, P2, P3, P4, P5, P6, O1, O2, O3, O4, O5, O6, O7, O8, O9, O10, O11, O12, O13, O14, O15, O16, O17, O18, O19, O20, O21, O22, O23 and O24, a coarser mesh of k-points may change the gradient by up to a quarter, or by 0.04 × 10²¹ V/m² where it is small.", "Where the asymmetry is near 1, Vzz's sign and axis say little.", "The remaining notes are on the crystal's structure and ground state.", "The crystal's relaxation began in space group R3 with 36 atoms in the primitive cell, and didn't keep that symmetry.", "The magnetic order is undecided, since the lowest states are too close to rank with confidence.", "The electrons with a U may settle in several states, and this is the lowest that a search found in this cell.", "The ground state's Fermi level lies less than 0.1 eV above a gap of about 1.0 eV, with 1 electron between them for every 36 atoms, and less than 0.1 eV below a gap of about 0.5 eV, with 1 hole between them for every 36 atoms.", "The crystal comes out as a metal with its U, which suits insulators: a U favours moments, and an order of charges or orbitals that would open a gap can be missed."]}, "run_times": {"this_property": ["r²SCAN+U single point with electric field gradients, 2 runs (36 atoms, spin-polarised): 4.0 min (5×5×5 k-mesh) and 9.5 min (6×6×6 k-mesh) on 16 vCPUs (AMD EPYC).", "r²SCAN+U single point (36 atoms, 6×6×6 k-mesh, spin-polarised): 9.7 min on 16 vCPUs (AMD EPYC).", "Together these used 6.2 vCPU-hours."]}}